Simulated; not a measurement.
{"formula": "SrZnZr2N4", "space_group": "Cmcm", "property": "electric field gradients and quadrupole couplings", "method": {"name": "r²SCAN", "program": "dft", "known_error": "In our tests on 74 crystals, 83 quadrupole couplings of various elements lay typically 10% from the measured ones, and within 25% four times in five, though small ones can be far off."}, "notes": ["The gradients are for atoms at rest. Vzz is the tensor's principal value of largest size. A coupling is the size of eQVzz/h, for the isotope's tabulated quadrupole moment Q (Stone, IAEA, INDC(NDS)-0833, 2021). A site's number counts its element's sites in the structure's order."], "caution": "Some of these results are doubtful; see the notes after them.", "structure": {"cell": {"a": 3.337, "b": 11.156, "c": 11.393}, "sites": [["Sr", "4c", 0, 0.1013, 0.25], ["Zn", "4c", 0, 0.835, 0.25], ["Zr", "8f", 0, 0.366, 0.0504], ["N", "4a", 0, 0, 0], ["N", "4c", 0, 0.4302, 0.25], ["N", "8f", 0, 0.2589, 0.6032]], "relaxed_in": "r²SCAN", "starting_structure": "a calculated one from the Alexandria database"}, "values": {"sites": {"Sr": {"Vzz_1e21_V_per_m2": -3.63, "asymmetry": 0.63, "isotope": "87Sr", "quadrupole_coupling_size_MHz": 26.8, "highest_NQR_line_MHz": 4.32}, "Zn": {"Vzz_1e21_V_per_m2": -2.91, "asymmetry": 0.72, "isotope": "67Zn", "quadrupole_coupling_size_MHz": 8.58, "highest_NQR_line_MHz": 2.38}, "Zr": {"Vzz_1e21_V_per_m2": 3.35, "asymmetry": 0.56, "isotope": "91Zr", "quadrupole_coupling_size_MHz": 14.2, "highest_NQR_line_MHz": 4.05}, "N1": {"Vzz_1e21_V_per_m2": -1.81, "asymmetry": 0.46, "Vzz_axis": "at 46° to its shortest bond (to Zr)", "isotope": "14N", "quadrupole_coupling_size_MHz": 0.893, "highest_NQR_line_MHz": 0.772}, "N2": {"Vzz_1e21_V_per_m2": -2.15, "asymmetry": 0.85, "Vzz_axis": "along c", "isotope": "14N", "quadrupole_coupling_size_MHz": 1.06, "highest_NQR_line_MHz": 1.02}, "N3": {"Vzz_1e21_V_per_m2": -0.96, "asymmetry": 0.87, "Vzz_axis": "along a", "isotope": "14N", "quadrupole_coupling_size_MHz": 0.477, "highest_NQR_line_MHz": 0.461}}}, "ground_state": {"method": "r²SCAN", "program": "dft", "energy_above_hull_meV_per_atom": 0, "magnetic_order": "none"}, "notes_on_the_results": {"notes": ["By Löwdin's projections, N1's p orbital along the axis of Vzz holds 1.46 electrons, and the two across it 1.41 each on average; N2's p orbital along the axis of Vzz holds 1.53 electrons, and the two across it 1.49 each on average; N3's p orbital along the axis of Vzz holds 1.47 electrons, and the two across it 1.45 each on average. These counts move charge from anions to cations, so they compare only between sites with like neighbours, and to about 0.03 electron. In our tests an imbalance of under 0.2 electron followed the gradient poorly.", "Where the asymmetry is near 1, Vzz's sign and axis say little.", "The remaining notes are on the crystal's structure and ground state.", "At its size, the gap in r²SCAN is typically 20 to 40% too narrow, by our tests, and can be under half the real one."]}, "run_times": {"this_property": ["r²SCAN single point with electric field gradients (16 atoms, 192 k-points): 17 s on 4 vCPUs (AMD EPYC).", "r²SCAN single point (16 atoms, 192 k-points): 26 s on 4 vCPUs (AMD EPYC).", "Together these used 2.9 vCPU-minutes."]}}